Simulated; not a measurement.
{"formula": "Sr2TiO4", "space_group": "I4/mmm", "property": "lattice thermal conductivity", "of": {"temperature_K": 300}, "method": {"name": "the phonons' Boltzmann equation with three-phonon, four-phonon and isotope scattering, and wave-like tunnelling between branches, on forces from r²SCAN", "program": "The DFT code, phono3py 4.13 and FourPhonon 1.3, with our own scripts for the force constants", "known_error": "In our test of r²SCAN near 300 K on 44 crystals that are bonded in three dimensions, it lay typically 13% above single crystals' measured values and 50% above polycrystals', and one in ten was off by a factor of 2."}, "notes": ["The conductivity is a mean over directions, for the perfect lattice as it is at 0 K, whether or not that survives to this temperature.", "The force constants were fitted to the forces in 98 randomly displaced supercells, with Born charges found by perturbation theory with r²SCAN.", "The strongest bonds set the cubic forces' share, which says little of a loosely held atom.", "The carriers' medians are weighted by the heat that each mode carries, and that of the free path needn't be the product of the other two. These medians follow whichever modes still carry the heat, so more scattering can raise them.", "Branches are counted from the lowest at each wavevector.", "The phonons' mesh has 1,690 wavevectors, and a listed mode's share of the heat is that of all its equivalent wavevectors together. The modes nearest Γ also stand for the longer waves that the mesh misses, so their shares, and those of the lowest frequencies, depend on the mesh.", "Tunnelling between branches is in the conductivity, and is left out of the shares of the heat and of the medians. Tunnelling isn't calculated again for any figure in grains, with one isotope or without four-phonon scattering.", "The grains' walls are taken to scatter every phonon.", "Wavevectors q are in the reciprocal axes of the conventional cell.", "The remaining notes are on the crystal's structure and ground state.", "The gap in r²SCAN is typically 20 to 30% too narrow, by our tests."], "caution": "The crystal's structure or ground state is in some doubt; see the notes after the results.", "structure": {"cell": {"a": 3.889, "c": 12.586}, "sites": [["Sr", "4e", 0, 0, 0.3547], ["Ti", "2a", 0, 0, 0], ["O", "4c", 0, 0.5, 0], ["O", "4e", 0, 0, 0.1578]], "relaxed_in": "r²SCAN", "starting_structure": "a measured one from the Crystallography Open Database"}, "values": {"conductivity_W_per_m_K": 6.0, "conductivity_by_axis_W_per_m_K": {"a": 6.5, "b": 6.5, "c": 5.0}, "isotopically_pure_conductivity_W_per_m_K": 6.1, "conductivity_in_100_nm_grains_W_per_m_K": 4.6, "lattice_thermal_diffusivity_mm2_per_s": 2.4, "isochoric_heat_capacity_MJ_per_m3_K": 2.5, "heat_carriers": {"median_free_path_nm": 11, "median_speed_km_per_s": 3.7, "median_lifetime_ps": 3.3, "percent_of_heat_capacity_that_carries_half_the_heat": 1.8}, "frequency_below_which_heat_is_carried_cm-1": {"50%": 99, "90%": 356}, "percent_of_heat_by_frequency_cm-1": {"0 to 50": 25, "50 to 100": 25, "100 to 150": 12, "150 to 200": 7, "200 to 250": 7, "250 to 300": 7, "300 to 350": 4, "350 to 400": 7, "400 to 450": 4, "over 450": 2}, "percent_of_heat_by_branch": {"1": 19, "2": 17, "3": 17, "4": 2, "5": 8, "6": 1, "7 to 21": 36}, "modes_that_carry_the_most_heat": [{"branch": 3, "at": "q = (1/13, 0, 1/5)", "equivalent_wavevectors": 8, "frequency_cm-1": 58, "speed_km_per_s": 6.6, "lifetime_ps": 16, "percent_of_heat": 4.2}, {"branch": 1, "at": "q = (1/13, 0, 0)", "equivalent_wavevectors": 4, "frequency_cm-1": 25, "speed_km_per_s": 3.9, "lifetime_ps": 64, "percent_of_heat": 3.6}, {"branch": 1, "at": "q = (1/13, 0, 1/5)", "equivalent_wavevectors": 8, "frequency_cm-1": 33, "speed_km_per_s": 3.7, "lifetime_ps": 38, "percent_of_heat": 3.2}, {"branch": 2, "at": "q = (1/13, 0, 0)", "equivalent_wavevectors": 4, "frequency_cm-1": 27, "speed_km_per_s": 3.9, "lifetime_ps": 48, "percent_of_heat": 2.7}, {"branch": 2, "at": "q = (0, 0, 1/5)", "equivalent_wavevectors": 2, "frequency_cm-1": 20, "speed_km_per_s": 3.7, "lifetime_ps": 120, "percent_of_heat": 2.2}, {"branch": 1, "at": "q = (0, 0, 1/5)", "equivalent_wavevectors": 2, "frequency_cm-1": 20, "speed_km_per_s": 3.7, "lifetime_ps": 120, "percent_of_heat": 2.2}, {"branch": 3, "at": "q = (1/13, 0, 0)", "equivalent_wavevectors": 4, "frequency_cm-1": 46, "speed_km_per_s": 6.6, "lifetime_ps": 12, "percent_of_heat": 2.1}, {"branch": 3, "at": "q = (0, 0, 1/5)", "equivalent_wavevectors": 2, "frequency_cm-1": 37, "speed_km_per_s": 7.0, "lifetime_ps": 30, "percent_of_heat": 1.9}], "heat_capacity_weighted_anharmonic_linewidth_percent_of_frequency": 3.6, "cubic_forces_at_classical_thermal_displacements_percent_of_harmonic": 14, "four_phonon_percent_of_heat_carrying_phonons_scattering": 11, "tunnelling_percent_of_conductivity": 8}, "measured": ["Measured on Sr2TiO4 (I4/mmm): thermal conductivity 2.9 W/(m K) (film, 200 nm, along c, 295 K, time-domain thermoreflectance)."], "ground_state": {"method": "r²SCAN", "program": "dft", "energy_above_hull_meV_per_atom": 0, "magnetic_order": "none"}, "notes_on_the_results": {"notes": ["The conductivity would be 14% higher without four-phonon scattering, and 2% lower in the relaxation-time approximation.", "Our own correction for the longest sound waves, which phono3py's mesh samples poorly, gives 10% of the conductivity.", "A separate calculation of its harmonic spectrum, by frozen waves, found no imaginary mode at its own wavevectors.", "The remaining notes are on the crystal's structure and ground state.", "Learned potentials relaxed some other structures of this formula and put them higher, and DFT didn't calculate them, so one may still be lower."]}, "run_times": {"this_property": ["Drawing of randomly displaced supercells: 1 s on 4 vCPUs (AMD EPYC).", "r²SCAN single point, 102 runs: from 6 s (21 atoms, 12 k-points) to 44 s (35 atoms, 12 k-points) on 4 vCPUs, summing to 30 min.", "r²SCAN DFPT permittivity and Born charges with their ground state (7 atoms, 147 k-points, 256-point k-mesh for the field's response in a reduced basis): 1.8 min on 4 vCPUs (AMD EPYC).", "phono3py and FourPhonon, phonon Boltzmann transport with three-phonon scattering and randomly sampled four-phonon processes, after a fit of force constants to given forces (7 atoms, 1,690 three-phonon q-points): 2.1 min on 16 vCPUs (AMD EPYC).", "Together these used 2.7 vCPU-hours."]}}